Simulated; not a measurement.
{"formula": "Cs6HCl2F3", "space_group": "C2/m", "property": "orbital make-up of the electronic states", "method": {"name": "r²SCAN+rVV10, with Löwdin's projections of the states", "program": "our DFT code", "known_error": "In our tests on 61 crystals, our DFT code and VASP agreed within 0.05 eV on a centre and 1 point on a share nine times in ten, but another choice of orbitals often changes a share by 10 to 60% of itself, and typically moves a centre by 0.1 eV, or by 0.3 for an early metal's d and 0.7 for a metal's p."}, "notes": ["Our DFT code projects the states on free atoms' orbitals, made orthogonal by Löwdin's method, and our own script averages over energy, so counts and shares are approximate.", "A shell's centre is the mean energy of the middle 80% of its filled states, over all its element's atoms, and its marks are the means around their 10% and 90% points. Its count includes its share of the bonds, so a formally empty shell has one too.", "What a shell has below the lowest energy that is counted, as in the 2s bands of N, O and F, is left out, so its count can be short.", "Energies are from the valence-band top, and states are counted down to −12 eV, or −17 for Cs 5p. A shell may have gaps between its marks, so its centre is a mean and needn't be a level. Weight in a distant band can pull a mark far out, and the centre too.", "The shares of the highest filled and the lowest empty state are means over any states that are degenerate with them. Those within 0.3 eV can differ, since a flatter band nearby can outweigh that state.", "The empty d shell of Cs isn't projected on, so the other atoms' shares take in part of that weight.", "These states are calculated without spin–orbit coupling, which would split Cs 5p.", "The remaining notes are on the crystal's structure and ground state.", "The gap in r²SCAN+rVV10 is typically 20 to 30% too narrow, by our tests."], "caution": "Some of these results are doubtful; see the notes after them.", "values": {"filled_shells": {"Cs 5p": {"electrons_per_atom": 5.9, "centre_eV": -8.0, "lower_mark_eV": -8.5, "upper_mark_eV": -7.6}, "H 1s": {"electrons_per_atom": 1.6, "centre_eV": -0.09, "lower_mark_eV": -0.2, "upper_mark_eV": 0.0}, "Cl 3p": {"electrons_per_atom": 5.8, "centre_eV": -2.43, "lower_mark_eV": -3.1, "upper_mark_eV": -2.3}, "F 2p": {"electrons_per_atom": 5.9, "centre_eV": -3.06, "lower_mark_eV": -3.4, "upper_mark_eV": -2.8}}, "shares_within_0.3_eV_of_the_valence_band_top_percent": {"H 1s": 78, "F 2p": 1, "the rest": 20}, "shares_within_0.3_eV_of_the_conduction_band_bottom_percent": {"the rest": 99}, "shares_of_the_highest_filled_state_percent": {"H 1s": 87, "F 2p": 1, "the rest": 12}, "shares_of_the_lowest_empty_state_percent": {"the rest": 100}}, "structure": {"cell": {"a": 19.649, "b": 4.43, "c": 9.062, "beta": 104.81}, "sites": [["Cs", "4i", 0.1558, 0, 0.6088], ["Cs", "4i", 0.171, 0, 0.0584], ["Cs", "4i", 0.4914, 0, 0.2548], ["H", "2a", 0, 0, 0], ["Cl", "4i", 0.3325, 0, 0.6645], ["F", "2c", 0, 0, 0.5], ["F", "4i", 0.3329, 0, 0.162]], "relaxed_in": "r²SCAN+rVV10", "starting_structure": "a calculated one from the Alexandria database"}, "ground_state": {"method": "r²SCAN+rVV10", "program": "our DFT code", "energy_above_hull_meV_per_atom": 39, "magnetic_order": "none"}, "notes_on_the_results": {"notes": ["The highest energy at which Cs 5p holds most of the states is −7.56 eV, and the next band begins 4.25 eV above that.", "The rest of the states lies in shells that aren't named, such as most elements' outer s, or in no orbital, as between the atoms. At the conduction-band bottom it is so large that the named shells are a poor description. Most metals' empty p shells aren't projected on, so their neighbours' counts and shares take in part of that weight."]}, "run_times": {"this_property": ["Our DFT code, r²SCAN+rVV10 single point with density of states (12 atoms, 108 k-points, 1,183-point k-mesh for the density of states): 90 s on 16 vCPUs (Intel Xeon)."]}}